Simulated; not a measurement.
{"formula": "Ca4ZnGa2", "space_group": "R-3m", "property": "electric field gradients and quadrupole couplings", "method": {"name": "r²SCAN", "program": "dft", "known_error": "In our tests on 74 crystals, none a known magnet or with a U, 83 quadrupole couplings lay typically 10% from the measured ones, but small ones can be far off, and in four salts with nearly degenerate d orbitals Fe's Mössbauer splittings were mostly 1.6 to 3 times too large."}, "notes": ["The gradients are for atoms at rest. Vzz is the tensor's principal value of largest size. A coupling is the size of eQVzz/h, for the isotope's tabulated quadrupole moment Q (Stone, IAEA, INDC(NDS)-0833, 2021). A site's number counts its element's sites in the structure's order.", "The gradients are those of the magnetic state, whose order, uneven filling of the orbitals or slight distortion can give a site a gradient or an asymmetry that the structure's symmetry forbids. Where it makes a site's atoms differ, the largest is given. An NQR line leaves out the hyperfine field of that order, which would split it."], "caution": "Some of these results are doubtful; see the notes after them.", "structure": {"cell": {"a": 5.15, "c": 25.392}, "sites": [["Ca", "6c", 0, 0, 0.1249], ["Ca", "6c", 0, 0, 0.3751], ["Zn", "3a", 0, 0, 0], ["Ga", "6c", 0, 0, 0.2518]], "relaxed_in": "r²SCAN", "starting_structure": "a calculated one from the Alexandria database"}, "values": {"sites": {"Ca1": {"Vzz_1e21_V_per_m2": -1.17, "asymmetry": 0.0, "isotope": "43Ca", "quadrupole_coupling_size_MHz": 1.16, "highest_NQR_line_MHz": 0.248}, "Ca2": {"Vzz_1e21_V_per_m2": 0.93, "asymmetry": 0.0, "isotope": "43Ca", "quadrupole_coupling_size_MHz": 0.917, "highest_NQR_line_MHz": 0.197}, "Zn": {"Vzz_1e21_V_per_m2": 0.16, "asymmetry": 0.0, "isotope": "67Zn", "quadrupole_coupling_size_MHz": 0.486, "highest_NQR_line_MHz": 0.146}, "Ga": {"Vzz_1e21_V_per_m2": -0.91, "asymmetry": 0.0, "Vzz_axis": "along c (towards a neighbouring Ca)", "isotope": "69Ga", "quadrupole_coupling_size_MHz": 3.75, "highest_NQR_line_MHz": 1.88}}}, "ground_state": {"method": "r²SCAN", "program": "dft", "energy_above_hull_meV_per_atom": 70, "magnetic_order": "ferromagnetic", "kind_of_order_is_decided_in_this_method": false}, "notes_on_the_results": {"notes": ["By Löwdin's projections, Ga's p orbital along the axis of Vzz holds 1.01 electrons, and the two across it 0.98 each on average. These counts move charge from anions to cations, so they compare only between sites with like neighbours, and to about 0.03 electron. In our tests an imbalance of under 0.2 electron followed the gradient poorly.", "At Ca1, Ca2 and Zn, a coarser mesh of k-points may change the gradient by up to a quarter, or by 0.04 × 10²¹ V/m² where it is small.", "The remaining notes are on the crystal's structure and ground state.", "The magnetic order is undecided, since a rougher run with opposed spins, which are slight within the atomic spheres, ended near or below parallel spins and wasn't followed up. DFT often gives a metal weak moments that the real one lacks, so this one's may not be real."]}, "run_times": {"this_property": ["r²SCAN single point with electric field gradients, 2 runs (7 atoms, spin-polarised): 18 s (1,323 k-points) and 29 s (2,048 k-points) on 16 vCPUs (AMD EPYC).", "r²SCAN single point (7 atoms, 500 k-points, spin-polarised): 85 s on 4 vCPUs (Intel Xeon).", "Together these used 18 vCPU-minutes."]}}